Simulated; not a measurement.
{"formula": "Ba5In2Bi", "space_group": "I4/mcm", "property": "surface energy and work function", "of": {"face": "(1 0 1)", "termination": "half a plane of Ba, with Ba at 0.26 Å and In at 0.90 Å beneath it as cut"}, "method": {"name": "r²SCAN on a slab", "program": "dft"}, "notes": ["The cut leaves half of one plane on each side, and a face that ends in a whole plane can have very different values.", "The cut breaks 9.1 Ba–Ba (3.96 to 4.65 Å), 6.8 Ba–In (3.64 to 3.76 Å), 5.7 Ba–Bi (3.84 to 4.12 Å) and 1.1 In–In (2.92 Å) bonds per nm², for the two new faces together.", "The slab is bare and stoichiometric. A learned potential (PET-OMat) chose its cut and starting positions, from which r²SCAN relaxed it, with its middle held.", "The values leave out spin–orbit coupling."], "caution": "Some of these results are doubtful; see the notes after them.", "values": {"surface_energy_J_per_m2": null, "work_function_eV": null}, "structure": {"cell": {"a": 9.303, "c": 16.476}, "sites": [["Ba", "4c", 0, 0, 0], ["Ba", "16l", 0.1768, 0.6768, 0.1451], ["In", "8h", 0.3889, 0.8889, 0], ["Bi", "4a", 0, 0, 0.25]], "relaxed_in": "r²SCAN", "starting_structure": "a calculated one from the Alexandria database", "slab": {"atoms": 64, "thickness_A": 16.2, "surface_cell": {"a": 10.54, "b": 16.86, "gamma": 98.0}}}, "ground_state": {"method": "r²SCAN", "program": "dft", "energy_above_hull_meV_per_atom": 7, "magnetic_order": "ferromagnetic", "kind_of_order_is_decided_in_this_method": false}, "notes_on_the_results": {"notes": ["More than 3.5 Å below the face, neighbouring atoms move 0.7 Å against each other as the slab relaxes, so it may no longer be a piece of this crystal. So its figures are unreliable, and none is given as a value.", "The remaining notes are on the crystal's structure and ground state.", "The magnetic order is undecided, since the lowest states are too close to rank with confidence. DFT often gives a metal weak moments that the real one lacks, so this one's may not be real."], "on_the_method": {"known_error": "None applies, since it gives no value."}}, "run_times": {"this_property": ["The learned potential PET-OMat, first guess at the structure, which DFT may not use (16 atoms): 10 s on 4 vCPUs (AMD EPYC).", "The learned potential PET-OMat, screening and relaxations of candidate slabs, 3 runs (at most 96 atoms): from 60 s (1 face) to 6.5 min (14 faces) on 16 vCPUs (AMD EPYC), summing to 9.1 min.", "r²SCAN relaxation in a fixed cell, 6 runs (spin-polarised, cell with vacuum): from 1.8 min (32 atoms, 16 k-points, 5 steps) to 53 min (48 atoms, 12 k-points, 23 steps) on 16 vCPUs (Intel Xeon), summing to 1.7 h.", "r²SCAN single point, 10 runs (spin-polarised): from 1.9 min (32 atoms, 36 k-points, cell with vacuum) to 21 min (64 atoms, 24 k-points, cell with vacuum) on 16 vCPUs (Intel Xeon), summing to 90 min.", "Together these used 54 vCPU-hours.", "These runs were for 6 cuts of its faces together."]}}